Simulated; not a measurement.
{"formula": "LiPrO2", "space_group": "P2_1/c", "property": "point defect", "of": {"defect": "Li on Pr's site"}, "method": {"name": "DD-RSH-CAM supercell at one k-point, with the atoms held where r²SCAN left them after a search in PBEsol, and corrected for its size", "program": "VASP 6.6.1, with our DFT code for the band gap and the permittivities, and pydefect 0.10.1 for the correction"}, "notes": ["Charges from 0 to −2 were calculated, in a supercell of 64 atoms whose images lie 9.5 Å apart. There, at one mean-value k-point, away from Γ, VASP relaxed eleven defect structures with PBEsol, and then, with r²SCAN, the best at each charge that the defect held. A relaxation stops, often at its first step in the second functional, once it is predicted to gain under 4 meV more in the first or 8 meV in the second, and that gain is counted. One that runs out of steps may have up to 50 meV left. The size correction (after Kumagai and Oba) uses a static permittivity of 15.1 to 19.5 by axis.", "This Li has no valence electron left to give once the defect's charge is −2, so at 0 the further holes are on the host's atoms. Only the nearest neighbours are listed, so longer bonds may be left out.", "In our tests on nine oxides of Zn, Cd or main-group metals, DD-RSH-CAM's gap was always wider than the measured one, by 0.7 eV on average. So this gap may be too wide, and levels may lie nearer one edge or both than is given.", "The remaining notes are on the crystal's structure and ground state.", "Pr is calculated as trivalent, with its 4f electrons held in the core, so their moment and levels are left out. Its PAW file is pslibrary's, regenerated with an added f projector that was set by agreement with VASP.", "Pr's filled 4f level can really lie above the anions' bands, and narrow the gap greatly.", "The gap in r²SCAN is usually too narrow, unless a real 4f level lies inside it."], "caution": "Some of these results are doubtful; see the notes after them.", "values": {"host_band_gap_eV": 6.23, "stable_charges": [0, -2], "further_charges_may_be_stable": true, "transition_levels": [{"charges": "0/-2", "above_valence_band_eV": 1.96, "below_conduction_band_eV": 4.28}]}, "structure": {"cell": {"a": 5.813, "b": 6.146, "c": 5.827, "beta": 102.26}, "sites": [["Li", "4e", 0.1638, 0.1418, 0.1888], ["Pr", "4e", 0.2989, 0.57, 0.1984], ["O", "4e", 0.0733, 0.6305, 0.7961], ["O", "4e", 0.4084, 0.2386, 0.9838]], "relaxed_in": "r²SCAN", "starting_structure": "a calculated one from the Materials Project"}, "ground_state": {"method": "r²SCAN", "program": "our DFT code", "energy_above_hull_meV_per_atom": 0, "magnetic_order_without_4f_moments": "none"}, "notes_on_the_results": {"notes": ["VASP then ran DD-RSH-CAM on three of the defect's structures and on the perfect cell, with the atoms held. Those are the states that were stable in r²SCAN or might become so, and the hybrid hasn't tested any other charge. The valence-band top is the perfect cell's highest level, moved by r²SCAN's step from its k-point to the true top, and the gap of 6.2 eV is DD-RSH-CAM's by our DFT code. The 4f electrons of Pr are held in the core, so any band edge, level or trapping that they would bring is left out. DD-RSH-CAM's share of exact exchange falls from 100% at short range to 24% at long range, which is the inverse of the crystal's electronic permittivity, and is half way between at 0.4 Å.", "As the Fermi level rises through the gap, the defect's charge goes from 0 to −2. (0/−2) lies 1.96 eV above the valence-band top and 4.28 eV below the conduction-band bottom. It takes more than one electron at once, but there the charge −1 lies 0.05 eV higher, so near that a negative U isn't shown. No positive state was found to be stable in the gap.", "Counting from the valence-band top, the study from r²SCAN's energies, in HSE06's gap of 5.0 eV, has (0/−1) unsettled at 0.66 eV; (−1/−2) at 1.18 eV. That puts (−1/−2) 3.78 eV below HSE06's conduction-band bottom. That study's energy at a charge of −1 isn't plain r²SCAN's, whose self-interaction tends to spread a carrier. The trapped hole's energy is taken from its orbital, as calculated in the same structure without that carrier.", "At a charge of −2, it has 3 O at 2.01 to 2.08 Å, where Pr had 7 O at 2.40 to 2.54 Å and 1 Li at 2.74 Å (of which 1 Li is now 3.07 Å away and 4 O are now 3.02 to 3.25 Å away), and lies 0.8 Å off the site. At a charge of 0, it has 4 O at 1.94 to 2.50 Å and 1 Li at 2.94 Å, where Pr had 7 O at 2.40 to 2.54 Å and 1 Li at 2.74 Å (of which 3 O are now 2.82 to 3.37 Å away), and lies 0.7 Å off the site, and one O atom has moved 1.4 Å off its site, and two O have formed a bond of 1.53 Å.", "At a charge of 0, DD-RSH-CAM leaves a force of 1.5 eV/Å, net of any in the perfect cell, on an atom, so that state might gain up to some tenths of an eV by relaxing. With self-interaction taken out, the study in r²SCAN traps a hole 1.18 eV from the valence-band top, at a charge of −1. Methods can differ by half an eV or more on such a carrier, even on one structure.", "A real Pr ion may take a hole itself, and turn tetravalent, so a state or level that has holes on other atoms may not be real. No run was made at a positive charge, since the search stops where PBEsol shows no level of the defect's own for more holes, so such a state isn't ruled out.", "The remaining notes are on the crystal's structure and ground state.", "Learned potentials relaxed some other structures of this formula and put them higher, and DFT didn't calculate them, so one may still be lower."], "on_the_method": {"known_error": "This sort of defect wasn't checked systematically, but donors' levels deeper than 0.1 eV were 0.4 eV from measured ones on average, and anion vacancies' 0.2 eV."}}, "run_times": {"this_property": ["Our DFT code, r²SCAN DFPT permittivity and Born charges with their ground state (16 atoms, 48 k-points, 4×4×4 k-mesh for the field's response in a reduced basis, 128-point k-mesh for the sum of the electric susceptibility): 73 s on 16 vCPUs (AMD EPYC).", "Our DFT code, RPA@r²SCAN dielectric matrix at one q-point with its ground state (16 atoms, 4 k-points, 849 empty bands, 150 eV screening cutoff): 22 s on 16 vCPUs (AMD EPYC).", "Our DFT code, DD-RSH-CAM single point (16 atoms, 30 k-points): 36 s on 16 vCPUs (AMD EPYC).", "Our DFT code, DD-RSH-CAM's screened stand-in single point with band energies (16 atoms, 30 k-points, bands at 3 k-points): 73 s on 16 vCPUs (AMD EPYC).", "Our DFT code, r²SCAN single point (16 atoms, 48 k-points): 10 s on 4 vCPUs (AMD EPYC).", "Our DFT code, HSE06 single point with band energies (16 atoms, 30 k-points, bands at 3 k-points): 73 s on 16 vCPUs (AMD EPYC).", "Our DFT code, r²SCAN single point with band energies (16 atoms, 90 k-points, bands at 4 k-points): 12 s on 4 vCPUs (AMD EPYC).", "Our DFT code, r²SCAN DFPT Γ-point phonons, permittivity and Born charges with their ground state (16 atoms, 48 k-points, 4×4×4 k-mesh for the field's response in a reduced basis, 128-point k-mesh for the sum of the electric susceptibility): 4.5 min on 16 vCPUs (AMD EPYC).", "pydefect, finite-size charge corrections, 25 runs: 2 to 8 s each on 4 vCPUs (AMD EPYC), summing to 93 s.", "Its runs, timed or not, include those on the perfect crystal, and the semilocal search for the defect's structures."]}}